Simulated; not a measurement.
{"formula": "C16H12N2O5", "space_group": "P-1", "property": "spin–orbit splittings at the band edges", "method": {"name": "r²SCAN with spin–orbit coupling", "program": "dft", "known_error": "In our tests on 11 semiconductors with no atom heavier than tellurium, r²SCAN's split-off energies were typically 5% under the measured ones (in Carrier and Wei, arXiv:cond-mat/0403409), while its gaps are usually too narrow, and its spin splittings have had only one test against measurement (Sakano et al., arXiv:1205.3005)."}, "notes": ["The bands, and so the gap, were made self-consistent with spin–orbit coupling, with no atom moved.", "The crystal has an inversion, which with time reversal keeps every level twofold, so no band's spins are split.", "Coordinates of k are in the reciprocal axes of the conventional cell."], "caution": "The crystal's structure or ground state is in some doubt; see the notes after the results.", "structure": {"cell": {"a": 6.97, "b": 7.568, "c": 13.054, "alpha": 96.34, "beta": 102.7, "gamma": 96.17}, "sites": [["C", "2i", 0.0194, 0.1225, 0.333], ["C", "2i", 0.0394, 0.7689, 0.0134], ["C", "2i", 0.0731, 0.9671, 0.3734], ["C", "2i", 0.0723, 0.672, 0.9239], ["C", "2i", 0.0792, 0.1563, 0.6157], ["C", "2i", 0.0897, 0.4236, 0.1496], ["C", "2i", 0.1487, 0.2273, 0.9671], ["C", "2i", 0.1776, 0.848, 0.6947], ["C", "2i", 0.2424, 0.3981, 0.5687], ["C", "2i", 0.2777, 0.1279, 0.641], ["C", "2i", 0.2813, 0.4225, 0.1332], ["C", "2i", 0.3088, 0.3248, 0.0413], ["C", "2i", 0.329, 0.9736, 0.6806], ["C", "2i", 0.4006, 0.277, 0.6075], ["C", "2i", 0.4193, 0.6244, 0.3103], ["C", "2i", 0.4582, 0.5217, 0.2132], ["H", "2i", 0.0659, 0.6382, 0.4616], ["H", "2i", 0.0629, 0.4991, 0.2194], ["H", "2i", 0.136, 0.2218, 0.3233], ["H", "2i", 0.1675, 0.152, 0.8952], ["H", "2i", 0.2203, 0.6705, 0.9116], ["H", "2i", 0.2276, 0.9491, 0.3993], ["H", "2i", 0.2145, 0.7255, 0.7252], ["H", "2i", 0.318, 0.7219, 0.2871], ["H", "2i", 0.3397, 0.5295, 0.3496], ["H", "2i", 0.4567, 0.3259, 0.028], ["H", "2i", 0.4616, 0.6945, 0.5066], ["H", "2i", 0.4825, 0.9492, 0.6998], ["O", "2i", 0.1822, 0.9794, 0.1593], ["O", "2i", 0.274, 0.5372, 0.53], ["O", "2i", 0.3776, 0.8349, 0.0839], ["O", "2i", 0.3738, 0.4852, 0.7985], ["O", "2i", 0.4643, 0.2066, 0.5168], ["N", "2i", 0.0641, 0.3195, 0.5748], ["N", "2i", 0.2121, 0.8686, 0.0909]], "relaxed_in": "r²SCAN+rVV10", "starting_structure": "a measured one from the Crystallography Open Database"}, "values": {"r²SCAN_gap_without_the_coupling_eV": 1.4, "r²SCAN_gap_with_the_coupling_eV": 1.39, "valence_top_at": "zone-boundary point k = (0, 0.5, 0)", "conduction_bottom_at": "near k = (0.08, −0.24, 0.29)", "valence_spin_splitting_meV": 0, "valence_spin_splitting_coefficient_α_eV_Å": 0, "conduction_spin_splitting_meV": 0, "conduction_spin_splitting_coefficient_α_eV_Å": 0}, "ground_state": {"method": "r²SCAN+rVV10", "program": "dft", "energy_above_hull_meV_per_atom": 318, "magnetic_order": "none"}, "notes_on_the_results": {"notes": ["Without the coupling, neither edge is a threefold level that lies clear of the other bands, so no split-off energy is given.", "The remaining notes are on the crystal's structure and ground state.", "In our tests on crystals of molecules, so narrow a gap in r²SCAN+rVV10 was typically 25 to 40% narrower than HSE06's, which may itself be too narrow."]}, "run_times": {"this_property": ["r²SCAN single point, 2 runs (70 atoms): 7 s (18 k-points) and 18 s (72 k-points) on 16 vCPUs (AMD EPYC).", "r²SCAN single point with band energies, 3 runs (70 atoms, 18 k-points): from 9 s (bands at 15 k-points) to 43 s (bands at 45 k-points) on 16 vCPUs, summing to 79 s.", "r²SCAN+SOC single point with band energies (70 atoms, 18 k-points, with a search for the band edges over many further k-points): 51 s on 16 vCPUs (Intel Xeon).", "Together these used 41 vCPU-minutes."]}}